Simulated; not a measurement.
{"formula": "C14H10N2NiO4S4", "space_group": "P-1", "property": "orbital make-up of the electronic states", "method": {"name": "r²SCAN+rVV10, with Löwdin's projections of the states", "program": "our DFT code", "known_error": "In our tests on 61 crystals, our DFT code and VASP agreed within 0.05 eV on a centre and 1 point on a share nine times in ten, but another choice of orbitals often changes a share by 10 to 60% of itself, and typically moves a centre by 0.1 eV, or by 0.3 for an early metal's d and 0.7 for a metal's p."}, "notes": ["Our DFT code projects the states on free atoms' orbitals, made orthogonal by Löwdin's method, and our own script averages over energy, so counts and shares are approximate.", "A shell's centre is the mean energy of the middle 80% of its filled states, over all its element's atoms, and its marks are the means around their 10% and 90% points. Its count includes its share of the bonds, so a formally empty shell has one too.", "Energies are from the valence-band top, and states are counted down to −12 eV. A shell may have gaps between its marks, so its centre is a mean and needn't be a level. Weight in a distant band can pull a mark far out, and the centre too.", "The shares of the highest filled and the lowest empty state are means over any states that are degenerate with them. Those within 0.3 eV can differ, since a flatter band nearby can outweigh that state.", "The rest of the states lies in shells that aren't named, such as most elements' outer s, or in no orbital, as between the atoms. Most metals' empty p shells aren't projected on, so their neighbours' counts and shares take in part of that weight."], "caution": "Some of these results are doubtful; see the notes after them.", "values": {"filled_shells": {"N 2p": {"electrons_per_atom": 3.0, "centre_eV": -7.48, "lower_mark_eV": -10.8, "upper_mark_eV": -3.8}, "H 1s": {"electrons_per_atom": 0.6, "centre_eV": -7.53, "lower_mark_eV": -10.9, "upper_mark_eV": -5.0}, "Ni 3d": {"electrons_per_atom": 8.8, "centre_eV": -1.11, "lower_mark_eV": -3.3, "upper_mark_eV": -0.1}, "C 2p": {"electrons_per_atom": 2.4, "centre_eV": -6.31, "lower_mark_eV": -10.2, "upper_mark_eV": -2.9}, "O 2p": {"electrons_per_atom": 4.6, "centre_eV": -4.58, "lower_mark_eV": -7.9, "upper_mark_eV": -1.4}, "S 3p": {"electrons_per_atom": 4.3, "centre_eV": -2.98, "lower_mark_eV": -7.0, "upper_mark_eV": -1.0}}, "shares_within_0.3_eV_of_the_valence_band_top_percent": {"Ni 3d": 73, "S 3p": 13, "O 2p": 6, "C 2p": 4, "the rest": 4}, "shares_within_0.3_eV_of_the_conduction_band_bottom_percent": {"C 2p": 67, "N 2p": 20, "O 2p": 5, "S 3p": 3, "Ni 3d": 1, "the rest": 4}, "shares_of_the_highest_filled_state_percent": {"Ni 3d": 64, "S 3p": 26, "O 2p": 5, "C 2p": 3, "the rest": 2}, "shares_of_the_lowest_empty_state_percent": {"C 2p": 65, "N 2p": 18, "O 2p": 8, "S 3p": 4, "the rest": 5}}, "structure": {"cell": {"a": 6.966, "b": 7.985, "c": 8.104, "alpha": 78.5, "beta": 69.49, "gamma": 65.38}, "sites": [["N", "2i", 0.3031, 0.6854, 0.6272], ["H", "2i", 0.0114, 0.8492, 0.5693], ["H", "2i", 0.2161, 0.275, 0.1729], ["H", "2i", 0.3875, 0.3723, 0.9578], ["H", "2i", 0.3886, 0.7526, 0.523], ["H", "2i", 0.4125, 0.482, 0.3063], ["Ni", "1a", 0, 0, 0], ["C", "2i", 0.0396, 0.3283, 0.1942], ["C", "2i", 0.0643, 0.5375, 0.9198], ["C", "2i", 0.084, 0.744, 0.6603], ["C", "2i", 0.213, 0.2067, 0.6593], ["C", "2i", 0.2949, 0.4777, 0.8776], ["C", "2i", 0.4106, 0.555, 0.7313], ["C", "2i", 0.4087, 0.0713, 0.7245], ["O", "2i", 0.248, 0.3114, 0.5304], ["O", "2i", 0.4045, 0.9303, 0.3578], ["S", "2i", 0.0445, 0.8016, 0.2233], ["S", "2i", 0.3507, 0.9336, 0.9114]], "relaxed_in": "r²SCAN+rVV10", "starting_structure": "a measured one from the Crystallography Open Database"}, "ground_state": {"method": "r²SCAN+rVV10", "program": "our DFT code", "energy_above_hull_meV_per_atom": 225, "magnetic_order": "none"}, "notes_on_the_results": {"notes": ["What a shell has below the lowest energy that is counted, as in the 2s bands of N, O and F, is left out, so its count can be short. That limit may run through a band here, so the marks and centres of N 2p, H 1s and C 2p may depend on it.", "The remaining notes are on the crystal's structure and ground state.", "In our tests on crystals of molecules, so narrow a gap in r²SCAN+rVV10 was typically 40 to 50% narrower than HSE06's."]}, "run_times": {"this_property": ["Our DFT code, r²SCAN+rVV10 single point with density of states (35 atoms, 80 k-points, 576-point k-mesh for the density of states): 88 s on 16 vCPUs (AMD EPYC)."]}}